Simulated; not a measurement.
{"formula": "NaBaP3O9", "space_group": "P2_12_12_1", "property": "point defect", "of": {"defect": "interstitial Na"}, "method": {"name": "HSE06 supercell at one k-point, with the atoms held where r²SCAN left them after a search in PBEsol, and corrected for its size", "program": "VASP 6.6.1, with our DFT code for the band gap and the permittivities, and pydefect 0.10.1 for the correction"}, "notes": ["Charges from +1 to −1 were calculated, in a supercell of 112 atoms whose images lie 11.5 Å apart. There, at one mean-value k-point, away from Γ, VASP relaxed six defect structures with PBEsol, and then, with r²SCAN, the best at each charge that the defect held. A relaxation stops, often at its first step in the second functional, once it is predicted to gain under 4 meV more in the first or 8 meV in the second, and that gain is counted. One that runs out of steps may have up to 50 meV left. The size correction (after Kumagai and Oba) uses a static permittivity of 5.9 to 6.4 by axis.", "Only its likeliest places were calculated, so a lower one may have been missed. Only the nearest neighbours are listed, so longer bonds may be left out.", "The remaining notes are on the crystal's structure and ground state.", "The gap in r²SCAN is typically 20 to 30% too narrow, by our tests."], "caution": "Some of these results are doubtful; see the notes after them.", "structure": {"cell": {"a": 5.773, "b": 11.09, "c": 12.32}, "sites": [["Na", "4a", 0.102, 0.0245, 0.3647], ["Ba", "4a", 0.0965, 0.3925, 0.4176], ["P", "4a", 0.09, 0.2996, 0.6854], ["P", "4a", 0.1022, 0.6512, 0.6438], ["P", "4a", 0.115, 0.9121, 0.6292], ["O", "4a", 0.0106, 0.0611, 0.9275], ["O", "4a", 0.0218, 0.999, 0.5481], ["O", "4a", 0.0846, 0.1805, 0.7593], ["O", "4a", 0.0816, 0.4028, 0.7766], ["O", "4a", 0.1062, 0.7785, 0.58], ["O", "4a", 0.1224, 0.8038, 0.8846], ["O", "4a", 0.1576, 0.062, 0.1807], ["O", "4a", 0.169, 0.3741, 0.1943], ["O", "4a", 0.1845, 0.6931, 0.1271]], "relaxed_in": "r²SCAN", "starting_structure": "a measured one from the Crystallography Open Database"}, "values": {"host_band_gap_eV": 7.45, "stable_charges": [1, 0], "further_charges_may_be_stable": true, "transition_levels": [{"charges": "+1/0", "above_valence_band_eV": 6.15, "below_conduction_band_eV": 1.31}]}, "ground_state": {"method": "r²SCAN", "program": "our DFT code", "energy_above_hull_meV_per_atom": 0, "magnetic_order": "none"}, "notes_on_the_results": {"notes": ["VASP then ran HSE06 on two of the defect's structures and on the perfect cell, with the atoms held. Those are the states that were stable in r²SCAN or might become so, and the hybrid hasn't tested any other charge. The valence-band top is the perfect cell's highest level, moved by r²SCAN's step from its k-point to the true top, and the gap of 7.5 eV is HSE06's by our DFT code.", "As the Fermi level rises through the gap, the defect's charge goes from +1 to 0. (+1/0) lies 6.15 eV above the valence-band top and 1.31 eV below the conduction-band bottom. No negative state was found to be stable in the gap (but no starting structure put a second electron into the first one's distortion).", "Counting from the valence-band top, the study from r²SCAN's energies, in the same gap, has (+1/0) at 4.93 eV. That study's energy at a charge of 0 isn't plain r²SCAN's, whose self-interaction tends to spread a carrier. The trapped electron's energy is taken from its orbital, as calculated in the same structure without that carrier. Not all of that study's levels are settled.", "At a charge of +1, it has 7 O at 2.30 to 2.80 Å. At a charge of 0, with one unpaired electron and 79% of the atoms' spin on one P and two O, it has 5 O at 2.29 to 2.60 Å, and one O atom has moved 0.7 Å off its site.", "With self-interaction taken out, the study in r²SCAN traps an electron 2.53 eV from the conduction-band bottom, at a charge of 0. Methods can differ by half an eV or more on such a carrier, even on one structure.", "HSE06 often makes so wide a gap too narrow, by a few tenths of an eV or, in the widest, by over 2 eV, so levels may lie further from one edge or both than is given, and one just inside the true gap may be missed."], "on_the_method": {"known_error": "This sort of defect wasn't checked systematically, but donors' levels deeper than 0.1 eV were 0.3 eV from measured ones on average, and anion vacancies' 0.5 eV."}}, "run_times": {"this_property": ["Our DFT code, r²SCAN single point (56 atoms, 12 k-points): 51 s on 4 vCPUs (AMD EPYC).", "Our DFT code, HSE06 single point with band energies (56 atoms, 8 k-points, bands at 2 k-points): 4.3 min on 32 vCPUs (AMD EPYC).", "Our DFT code, r²SCAN single point with band energies (56 atoms, 45 k-points, bands at 4 k-points): 24 s on 16 vCPUs (AMD EPYC).", "Our DFT code, r²SCAN DFPT Γ-point phonons, permittivity and Born charges with their ground state (56 atoms, 12 k-points, further k-points of its own for the field's response): 4.7 min on 16 vCPUs (AMD EPYC).", "pydefect, finite-size charge corrections, 14 runs: 2 to 4 s each on 4 vCPUs, summing to 42 s.", "Its runs, timed or not, include those on the perfect crystal, and the semilocal search for the defect's structures."]}}